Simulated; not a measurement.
{"formula": "AgZn2GaSe4", "space_group": "I-42m", "property": "vacancy", "of": {"defect": "Ga vacancy", "charge": 0}, "method": {"name": "r²SCAN supercell, relaxed in a fixed cell", "program": "dft", "known_error": "In 25 pure metals the vacancy's energy was 0.3 eV from the measured one on average and up to 1.1 eV off, and five vacancies other than O's in compounds with a gap were 0.2 to 1.1 eV too low; no alloy or metallic compound was checked, and of magnetic compounds only two oxides, whose O vacancies were 0.3 and 0.9 eV too high."}, "notes": ["It is in a supercell of 64 atoms that repeats every 11.6 Å.", "In the compound the chemical potential of Ga is at most its element's, and wherever it is lower, the vacancy costs less by as much.", "Only the neutral defect was calculated, though in a crystal with a gap a charged one may cost less.", "The remaining notes are on the crystal's structure and ground state.", "r²SCAN puts Cu's and Ag's filled d levels too high, so such a compound's gap is typically 0.6 to 1.1 eV too narrow, and can close."], "caution": "The crystal's structure or ground state is in some doubt; see the notes after the results.", "structure": {"cell": {"a": 5.823, "c": 11.212}, "sites": [["Ag", "2a", 0, 0, 0], ["Zn", "4d", 0, 0.5, 0.25], ["Ga", "2b", 0, 0, 0.5], ["Se", "8i", 0.2346, 0.2346, 0.3707]], "relaxed_in": "r²SCAN", "starting_structure": "a calculated one from the Materials Project"}, "values": {"formation_energy_with_its_atom_put_in_its_element_eV": 4.0, "the_same_with_no_atom_moved_eV": 4.57, "element_as": "α-Ga (space group Cmce)", "change_of_net_moment_muB": 1.0}, "ground_state": {"method": "r²SCAN", "program": "dft", "energy_above_hull_meV_per_atom": 9, "magnetic_order": "none"}, "notes_on_the_results": {"notes": ["Relaxing moves the nearest atoms: 4 Se by 0.18 to 0.47 Å inwards. The distances that shorten by 0.4 Å or more, to under 3.6 Å, are 1 Se–Se from 3.86 to 2.46 Å and 1 Se–Se from 3.86 to 3.30 Å.", "The crystal's gap in r²SCAN is 1.27 eV, and the vacancy leaves 1.0 empty states in it, about 0.4 eV above the valence band.", "A learned potential (PET-OMat) gave DFT its first guess, and found no other low minimum by pushing the atoms around this vacancy. Three further starting structures for DFT had a new bond between two of the vacancy's anions, or one anion moved into the empty site. One of the first kind gave the lowest form. Also relaxed: the same site from its first guess, 0.15 eV higher (its largest move is Se's 0.32 Å and its shortest new contact is Se–Se at 3.23 Å); the same site from a starting structure with bonded anions, 0.62 eV higher (its largest move is Se's 0.80 Å and its shortest new contact is Se–Se at 2.40 Å).", "The remaining notes are on the crystal's structure and ground state.", "Learned potentials relaxed some other structures of this formula and put them higher, and DFT didn't calculate them, so one may still be lower."]}, "run_times": {"this_property": ["The learned potential PET-OMat, relaxations of a supercell with a vacancy (63 atoms, 1 defect position): 37 s on 16 vCPUs (AMD EPYC).", "r²SCAN relaxation in a fixed cell, 11 runs (9 k-points): from 31 s (63 atoms, 5 steps) to 2.4 min (63 atoms, 14 steps) on 16 vCPUs (AMD EPYC), summing to 13 min.", "r²SCAN single point, 14 runs (63 atoms, spin-polarised): from 36 s to 94 s (both of those: 9 k-points) on 16 vCPUs (AMD EPYC), summing to 13 min.", "r²SCAN single point, 2 runs (8 atoms): 7 s (72 k-points) and 21 s (128 k-points) on 4 vCPUs (Intel Xeon).", "Together these used 7.2 vCPU-hours.", "Its runs, timed or not, include those on the perfect crystal, but not any shared ones behind its element's energy."]}}